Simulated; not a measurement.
{"formula": "Cu(IO3)2·2H2O", "space_group": "P2_1/c", "property": "a calculation that gave no result", "of": {"calculation": "magnetocrystalline anisotropy", "settings": {"functional": "r2SCAN", "self-consistent": false}}, "method": {"name": "magnetocrystalline anisotropy, for the crystal as relaxed in r²SCAN+rVV10", "program": "dft"}, "notes": ["The remaining notes are on the crystal's structure and ground state.", "Without a U, the gap in r²SCAN+rVV10 of a compound with moments on an open d shell can be several times too narrow.", "r²SCAN+rVV10 can choose the wrong magnetic order, or give one to a crystal that really has none."], "caution": "The crystal's structure or ground state is in some doubt; see the notes after the results.", "structure": {"cell": {"a": 6.658, "b": 4.66, "c": 11.198, "beta": 103.77}, "sites": [["Cu", "2a", 0, 0, 0], ["H", "4e", 0.1818, 0.0803, 0.428], ["H", "4e", 0.3432, 0.2344, 0.54], ["I", "4e", 0.2612, 0.6243, 0.2666], ["O", "4e", 0.0704, 0.6945, 0.8348], ["O", "4e", 0.2113, 0.7131, 0.6148], ["O", "4e", 0.2245, 0.2317, 0.9676], ["O", "4e", 0.4781, 0.6511, 0.8408]], "relaxed_in": "r²SCAN+rVV10", "starting_structure": "a measured one from the Crystallography Open Database"}, "ground_state": {"method": "r²SCAN+rVV10", "program": "dft", "energy_above_hull_meV_per_atom": 0, "magnetic_order": "antiferromagnetic", "kind_of_order_is_decided_in_this_method": false}, "notes_on_the_results": {"notes": ["The anisotropy is not settled, since second variation couldn't be solved, and self-consistent runs alone aren't made for an order of so low a symmetry. The finest k-mesh has 32 points, with a smearing of 0.05 eV.", "The remaining notes are on the crystal's structure and ground state.", "The magnetic order is undecided, since the lowest states are too close to rank with confidence.", "The gap depends on the order: in r²SCAN+rVV10 and on the same k-points, another state, with a net moment of 1.0 μB per formula unit, has a gap that is 0.09 eV narrower."]}, "run_times": {"this_calculation": ["r²SCAN single point with force-theorem magnetic anisotropy, stopped by an error (30 atoms, 32 k-points, spin-polarised): 52 s on 16 vCPUs (AMD EPYC).", "r²SCAN single point (30 atoms, 32 k-points, spin-polarised): 23 s on 16 vCPUs (AMD EPYC).", "pymatgen, Ewald sums of magnetic dipoles: 1 s on 4 vCPUs (AMD EPYC).", "Together these used 20 vCPU-minutes."]}}